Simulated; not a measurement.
{"material": "amorphous Zn₀.₉Ti₀.₁O₁.₁ on monolayer MoS₂", "family": "amorphous insulators on monolayer channels", "design": {"channel": "MoS2", "host": "Zn", "guest": "Ti", "share": 0.1, "nitrogen": 0}, "what": "one periodic stack of amorphous Zn₀.₉Ti₀.₁O₁.₁ and monolayer MoS₂, with two interfaces", "formula": "Mo12Ti7Zn63H8O81S24", "method": "A stack is periodic, with one perfect trigonal prismatic sheet of 12 formula units between the two faces of a film of the insulator. The film was melted and quenched alone by the learned potential PET-MAD, with every mass set to 25 u, and four hydrogens on each face, which extra anions balance (two H₂O in an oxide). Restraints kept it within 21 Å, the anions apart, and each hydrogen on an anion near its face. That potential, with D3's dispersion, laid the sheet on the film and set the stack's height. Then r²SCAN+rVV10 relaxed its atoms for up to about eight steps at Γ, and r²SCAN at one other k-point lined up the sheet and the film's middle by the potentials at their atoms. The insulator's edges are medians over 6 cells of the glass alone, which PET-MAD quenched and r²SCAN relaxed. They are from PBE0 with 1/ε∞ of exact exchange, in one snapshot of PET-MAD's zero-point and 300 K vibrations. The sheet is cut from the 2H crystal, as r²SCAN+rVV10 relaxes that. Its edges are the free sheet's in HSE06, each moved as spin–orbit coupling moves r²SCAN's. The code is our DFT code, but for the crystal, the spin–orbit shifts and the glass's ε∞, which are VASP's.", "check_against_measurements": {"summary": "This method failed its check, against 20 barriers for holes by photoemission on MoS₂ and WS₂ of one or more layers. A change of insulator was 1.31 eV off (root mean square), where 0.5 was allowed and predicting no change gives 1.28. The values were 1.0 eV off, and the worst, one each of TiO₂ and ZnO, 2.5 eV. Three changes of channel on silica were 0.95 eV off, against 0.57. Six conduction edges by internal photoemission were from 0.4 eV too low to 1.4 eV too high. These figures are from before hydrogen was tethered to the anions in the melt. The channel's gap, which the barrier for electrons subtracts, is unchecked, as are the density, the permittivity and the bonds.", "properties": {}}, "caveats": ["The barriers rest on the dipoles of the film's faces, which the potential and the assumed amount of hydrogen set, and the standard errors leave that out. The potential feels no long-range field, and nothing keeps a film unpolarised. So a stack's barriers are for the film's middle, between faces whose own can differ by 2 eV. An insulator that is grown on a sheet may meet it quite differently, and its screening of the sheet's gap isn't included.", "A stack has a gap if r²SCAN gives it over 0.3 eV at its one k-point. The others are averaged in, and the mean is unsound if they are the majority.", "By our own rule, a cell is partly crystallised if its cations' strongest Bragg peak is over half a perfect crystal's. Glassy ones have 0.15 to 0.4 of it, and some lie between.", "The hybrid's gaps of these glasses can miss those of real films by about 2 eV either way. Silica's is 9.9 eV against a measured 8.9 (Afanas'ev and Stesmans, 2000).", "The quick quench leaves defects in some films, such as molecules of water, or silicon with under four anions."], "against_photoemission": "This very pair wasn't compared. In the check's ZnO on multilayer MoS₂, the barrier for holes is 2.50 eV below one group's measured value. This design may miss by another amount.", "this_stack": {"electron_barrier_ev": 0.764, "hole_barrier_ev": 0.526, "r2scan_gap_at_one_k_point_ev": 1.42}, "mean_of_all_stacks": {"electron_barrier_ev": 0.715, "hole_barrier_ev": 0.578, "percent_with_a_gap": 100.0}, "partly_crystallised": false, "strongest_bragg_peak_of_the_cations": 0.264, "closest_pair_across_without_hydrogen": {"atoms": "S–O", "angstrom": 2.79}, "hydrogens_on_no_anion": 0, "oxygens_with_two_or_more_hydrogens": 0, "quench_ps": 16.5, "structure_from_learned_potential": {"lattice_angstrom": [[11.0, 0.0, 0.0], [-5.5, 9.526, 0.0], [0.0, 0.0, 25.762]], "sites_fractional": [["Mo", 0.1702, 0.6669, 0.061], ["S", 0.8391, 0.3367, 0.0025], ["S", 0.8394, 0.3361, 0.1225], ["Mo", 0.3383, 0.0026, 0.0616], ["S", 0.0037, 0.6683, 0.0012], ["S", 0.0061, 0.669, 0.1222], ["Mo", 0.1711, 0.1689, 0.0618], ["S", 0.8406, 0.8377, 0.0017], ["S", 0.8389, 0.8351, 0.1225], ["Mo", 0.3368, 0.5007, 0.0608], ["S", 0.0051, 0.168, 0.0013], ["S", 0.0055, 0.1698, 0.1224], ["Mo", 0.5067, 0.8356, 0.0613], ["S", 0.1704, 0.5008, 0.0003], ["S", 0.1699, 0.5004, 0.1211], ["Mo", 0.5041, 0.3345, 0.0625], ["S", 0.1715, 0.0022, 0.0015], ["S", 0.1713, 0.0024, 0.1218], ["Mo", 0.6736, 0.6687, 0.0614], ["S", 0.3382, 0.3335, 0.0012], ["S", 0.3373, 0.3368, 0.1222], ["Mo", 0.8401, 0.0025, 0.0623], ["S", 0.5055, 0.6687, 0.001], ["S", 0.5064, 0.6676, 0.1206], ["Mo", 0.6719, 0.1693, 0.0624], ["S", 0.3394, 0.8363, 0.0009], ["S", 0.3384, 0.8345, 0.1206], ["Mo", 0.8388, 0.5024, 0.0623], ["S", 0.5044, 0.1689, 0.0021], ["S", 0.5046, 0.1683, 0.1229], ["Mo", 0.0049, 0.8349, 0.0618], ["S", 0.6715, 0.4994, 0.002], ["S", 0.6717, 0.5024, 0.1226], ["Mo", 0.005, 0.3346, 0.0614], ["S", 0.6745, 0.0042, 0.0021], ["S", 0.6718, 0.0016, 0.1224], ["Zn", 0.1186, 0.1558, 0.7047], ["O", 0.9098, 0.7155, 0.4513], ["O", 0.7364, 0.1872, 0.3872], ["O", 0.5636, 0.2411, 0.3205], ["O", 0.8033, 0.5124, 0.6572], ["Zn", 0.7146, 0.6942, 0.2908], ["O", 0.05, 0.68, 0.2741], ["O", 0.4291, 0.8303, 0.7856], ["Zn", 0.2202, 0.2167, 0.2476], ["O", 0.6228, 0.1668, 0.5419], ["O", 0.6005, 0.8552, 0.3728], ["O", 0.5369, 0.5724, 0.6248], ["Zn", 0.2725, 0.3084, 0.87], ["Zn", 0.4981, 0.9575, 0.5417], ["O", 0.8729, 0.1238, 0.3152], ["O", 0.3359, 0.4886, 0.8956], ["Zn", 0.4442, 0.6906, 0.6312], ["O", 0.205, 0.6988, 0.8753], ["Zn", 0.7324, 0.8936, 0.5783], ["O", 0.6098, 0.361, 0.4382], ["Zn", 0.2594, 0.3311, 0.531], ["Zn", 0.503, 0.2417, 0.5663], ["O", 0.5181, 0.8351, 0.4899], ["O", 0.4632, 0.3431, 0.8373], ["Zn", 0.8626, 0.3555, 0.8029], ["O", 0.3307, 0.648, 0.2081], ["O", 0.1173, 0.7367, 0.7142], ["Zn", 0.1934, 0.737, 0.5586], ["O", 0.1522, 0.5489, 0.7883], ["O", 0.6853, 0.8317, 0.2592], ["O", 0.0997, 0.2905, 0.4828], ["Zn", 0.7087, 0.8179, 0.8528], ["O", 0.4262, 0.0128, 0.4163], ["O", 0.5622, 0.0222, 0.2693], ["Zn", 0.7778, 0.0354, 0.3813], ["Zn", 0.0421, 0.859, 0.735], ["O", 0.3596, 0.3923, 0.3995], ["O", 0.8785, 0.3675, 0.2778], ["Zn", 0.9583, 0.087, 0.4924], ["O", 0.311, 0.9341, 0.5467], ["O", 0.9381, 0.1031, 0.6628], ["Zn", 0.4076, 0.0898, 0.277], ["O", 0.1623, 0.7536, 0.3943], ["O", 0.8595, 0.5211, 0.3642], ["O", 0.9712, 0.0112, 0.7533], ["Zn", 0.3045, 0.7805, 0.7226], ["O", 0.7306, 0.2078, 0.6619], ["O", 0.578, 0.4175, 0.7322], ["Zn", 0.7353, 0.5864, 0.7694], ["Zn", 0.0755, 0.6749, 0.8004], ["Zn", 0.723, 0.6372, 0.6559], ["O", 0.34, 0.7041, 0.3064], ["Zn", 0.7523, 0.5526, 0.417], ["O", 0.4233, 0.5071, 0.5086], ["O", 0.3177, 0.1497, 0.7542], ["O", 0.3922, 0.0354, 0.8406], ["Zn", 0.546, 0.2281, 0.8512], ["Ti", 0.4052, 0.3379, 0.7623], ["O", 0.6312, 0.6372, 0.4171], ["Zn", 0.5994, 0.0027, 0.6669], ["O", 0.3976, 0.2435, 0.2414], ["O", 0.2845, 0.3438, 0.7032], ["Ti", 0.2463, 0.9446, 0.3937], ["Ti", 0.4724, 0.5805, 0.3813], ["O", 0.0476, 0.9957, 0.5442], ["O", 0.7274, 0.7583, 0.5284], ["Zn", 0.0392, 0.6447, 0.4522], ["Zn", 0.2388, 0.7334, 0.2481], ["Zn", 0.0306, 0.4157, 0.5083], ["O", 0.9071, 0.8366, 0.3283], ["Zn", 0.947, 0.8719, 0.4024], ["O", 0.0791, 0.422, 0.3698], ["Zn", 0.9151, 0.7879, 0.5199], ["O", 0.8764, 0.5225, 0.7766], ["O", 0.5694, 0.8901, 0.8844], ["Zn", 0.2255, 0.5354, 0.8545], ["Zn", 0.5657, 0.2021, 0.3932], ["O", 0.0709, 0.8415, 0.8079], ["Zn", 0.6717, 0.805, 0.4621], ["Ti", 0.838, 0.9192, 0.699], ["Zn", 0.7249, 0.1048, 0.8609], ["Zn", 0.5004, 0.0358, 0.7722], ["O", 0.9494, 0.399, 0.5774], ["Zn", 0.964, 0.5552, 0.7006], ["O", 0.0524, 0.0211, 0.2433], ["O", 0.6703, 0.1906, 0.7991], ["Zn", 0.0196, 0.3142, 0.3009], ["Ti", 0.2092, 0.4647, 0.7386], ["Zn", 0.3827, 0.3801, 0.6379], ["Zn", 0.1337, 0.4606, 0.6133], ["O", 0.3564, 0.6356, 0.4133], ["Zn", 0.526, 0.7383, 0.7568], ["Zn", 0.333, 0.0765, 0.6792], ["O", 0.1665, 0.6167, 0.4957], ["Zn", 0.1807, 0.3697, 0.416], ["O", 0.5639, 0.8885, 0.6051], ["Zn", 0.2103, 0.6254, 0.3632], ["O", 0.0031, 0.7176, 0.5717], ["Ti", 0.8812, 0.5286, 0.2941], ["Zn", 0.4485, 0.3676, 0.4613], ["Zn", 0.7098, 0.3346, 0.496], ["O", 0.6686, 0.897, 0.7117], ["O", 0.3611, 0.6351, 0.7049], ["O", 0.6611, 0.2078, 0.9036], ["O", 0.4582, 0.2472, 0.6388], ["O", 0.7308, 0.5376, 0.2681], ["O", 0.8951, 0.4344, 0.466], ["Zn", 0.7177, 0.1931, 0.3065], ["Zn", 0.9115, 0.2543, 0.6916], ["O", 0.1328, 0.14, 0.8447], ["Zn", 0.7855, 0.2076, 0.5849], ["O", 0.0364, 0.2707, 0.7519], ["O", 0.0667, 0.4509, 0.6842], ["O", 0.3158, 0.4374, 0.791], ["Zn", 0.0329, 0.878, 0.6131], ["O", 0.2436, 0.0008, 0.3285], ["O", 0.2694, 0.921, 0.2339], ["Zn", 0.6422, 0.3286, 0.6759], ["Zn", 0.3425, 0.5425, 0.2686], ["O", 0.5015, 0.5507, 0.3108], ["O", 0.4323, 0.9827, 0.7002], ["O", 0.1455, 0.9913, 0.4368], ["Zn", 0.5933, 0.5668, 0.5499], ["O", 0.1848, 0.3591, 0.2654], ["Zn", 0.3886, 0.8615, 0.8573], ["Zn", 0.2186, 0.0246, 0.82], ["Zn", 0.8704, 0.9714, 0.281], ["O", 0.6877, 0.6679, 0.8965], ["Ti", 0.9862, 0.146, 0.8113], ["O", 0.8534, 0.9672, 0.4362], ["O", 0.3594, 0.2266, 0.5171], ["O", 0.6755, 0.4447, 0.5516], ["O", 0.8271, 0.7449, 0.7205], ["Zn", 0.4674, 0.8615, 0.4196], ["O", 0.6171, 0.6635, 0.7996], ["O", 0.8553, 0.0902, 0.555], ["O", 0.1329, 0.9945, 0.6706], ["Zn", 0.5136, 0.5411, 0.8603], ["O", 0.1944, 0.3164, 0.6007], ["Zn", 0.5398, 0.3853, 0.2838], ["Zn", 0.0258, 0.1293, 0.5948], ["O", 0.9486, 0.2762, 0.8451], ["O", 0.8162, 0.0048, 0.835], ["Zn", 0.5454, 0.8454, 0.3004], ["Zn", 0.2264, 0.025, 0.5096], ["Zn", 0.3561, 0.6418, 0.5019], ["O", 0.2839, 0.634, 0.5868], ["Zn", 0.8617, 0.5186, 0.5846], ["Zn", 0.8905, 0.3722, 0.3952], ["O", 0.8334, 0.84, 0.6304], ["Zn", 0.0793, 0.8705, 0.2875], ["H", 0.2683, 0.9435, 0.1979], ["H", 0.424, 0.7221, 0.1996], ["H", 0.0365, 0.9944, 0.2071], ["H", 0.5884, 0.0207, 0.2337], ["H", 0.6868, 0.6782, 0.9334], ["H", 0.7307, 0.2838, 0.9242], ["H", 0.1706, 0.7024, 0.9093], ["H", 0.5706, 0.8877, 0.9218]]}, "structure_after_r2scan": {"lattice_angstrom": [[11.0, 0.0, 0.0], [-5.5, 9.526, 0.0], [0.0, 0.0, 25.762]], "sites_fractional": [["Mo", 0.1789, 0.6685, 0.0626], ["S", 0.8457, 0.3368, 0.0031], ["S", 0.8461, 0.3364, 0.1241], ["Mo", 0.3461, 0.0035, 0.0629], ["S", 0.0118, 0.669, 0.0022], ["S", 0.0136, 0.67, 0.1238], ["Mo", 0.1792, 0.1704, 0.0628], ["S", 0.8472, 0.8378, 0.0024], ["S", 0.846, 0.8358, 0.1238], ["Mo", 0.3448, 0.5026, 0.0623], ["S", 0.0124, 0.1696, 0.0021], ["S", 0.0129, 0.1704, 0.1238], ["Mo", 0.5133, 0.8363, 0.0625], ["S", 0.1782, 0.502, 0.0015], ["S", 0.178, 0.5016, 0.1231], ["Mo", 0.5116, 0.3358, 0.0638], ["S", 0.1797, 0.0036, 0.0021], ["S", 0.1788, 0.0036, 0.1231], ["Mo", 0.6799, 0.6694, 0.0626], ["S", 0.3461, 0.3357, 0.0021], ["S", 0.3448, 0.3374, 0.1238], ["Mo", 0.8464, 0.0032, 0.0633], ["S", 0.5121, 0.6691, 0.0019], ["S", 0.5135, 0.6686, 0.1224], ["Mo", 0.6783, 0.1699, 0.0634], ["S", 0.3461, 0.8368, 0.0019], ["S", 0.3464, 0.8357, 0.1224], ["Mo", 0.8458, 0.503, 0.0635], ["S", 0.5114, 0.1698, 0.0031], ["S", 0.5118, 0.1693, 0.1246], ["Mo", 0.0128, 0.8362, 0.0628], ["S", 0.6786, 0.5007, 0.0027], ["S", 0.679, 0.5032, 0.1241], ["Mo", 0.0124, 0.3362, 0.0628], ["S", 0.6809, 0.005, 0.0027], ["S", 0.6788, 0.0025, 0.1239], ["Zn", 0.1147, 0.1535, 0.707], ["O", 0.9067, 0.7148, 0.451], ["O", 0.7336, 0.186, 0.3865], ["O", 0.5611, 0.2409, 0.3197], ["O", 0.8022, 0.5124, 0.6569], ["Zn", 0.7114, 0.6934, 0.2894], ["O", 0.0496, 0.6798, 0.2733], ["O", 0.4255, 0.8313, 0.784], ["Zn", 0.2181, 0.2145, 0.2488], ["O", 0.6215, 0.1675, 0.5414], ["O", 0.5999, 0.8542, 0.372], ["O", 0.5356, 0.5719, 0.6254], ["Zn", 0.2796, 0.3118, 0.8671], ["Zn", 0.4982, 0.9586, 0.541], ["O", 0.8721, 0.1238, 0.3148], ["O", 0.3248, 0.4862, 0.8947], ["Zn", 0.4436, 0.6906, 0.6299], ["O", 0.1871, 0.6817, 0.875], ["Zn", 0.732, 0.8934, 0.5792], ["O", 0.6073, 0.3603, 0.4374], ["Zn", 0.2564, 0.3302, 0.5308], ["Zn", 0.4996, 0.2405, 0.5653], ["O", 0.5177, 0.8355, 0.4896], ["O", 0.4666, 0.3474, 0.8367], ["Zn", 0.8679, 0.3492, 0.803], ["O", 0.34, 0.6554, 0.2076], ["O", 0.1155, 0.7345, 0.71], ["Zn", 0.1921, 0.7377, 0.5579], ["O", 0.1574, 0.5533, 0.7858], ["O", 0.6825, 0.8312, 0.257], ["O", 0.097, 0.2896, 0.4822], ["Zn", 0.719, 0.8248, 0.8487], ["O", 0.4241, 0.0115, 0.4151], ["O", 0.5609, 0.0217, 0.2691], ["Zn", 0.7772, 0.0352, 0.3812], ["Zn", 0.0428, 0.8558, 0.7336], ["O", 0.3578, 0.3942, 0.3987], ["O", 0.8754, 0.3661, 0.2765], ["Zn", 0.9564, 0.0863, 0.4929], ["O", 0.3109, 0.9354, 0.5464], ["O", 0.9374, 0.1016, 0.6643], ["Zn", 0.4058, 0.0904, 0.2772], ["O", 0.1582, 0.7536, 0.3932], ["O", 0.8566, 0.5201, 0.3625], ["O", 0.9641, 0.0122, 0.757], ["Zn", 0.3028, 0.7825, 0.7209], ["O", 0.7297, 0.2085, 0.6617], ["O", 0.5791, 0.419, 0.7318], ["Zn", 0.7352, 0.5841, 0.7688], ["Zn", 0.0736, 0.6711, 0.8003], ["Zn", 0.7229, 0.6382, 0.6562], ["O", 0.3382, 0.7016, 0.3064], ["Zn", 0.7504, 0.5518, 0.4163], ["O", 0.4205, 0.5065, 0.5086], ["O", 0.321, 0.149, 0.7546], ["O", 0.3957, 0.0338, 0.842], ["Zn", 0.5465, 0.2311, 0.8511], ["Ti", 0.4052, 0.3378, 0.7616], ["O", 0.6279, 0.6356, 0.4173], ["Zn", 0.5987, 0.0037, 0.6663], ["O", 0.3965, 0.2439, 0.2398], ["O", 0.2811, 0.3395, 0.7036], ["Ti", 0.2438, 0.9446, 0.3931], ["Ti", 0.4712, 0.582, 0.3807], ["O", 0.0462, 0.9957, 0.5448], ["O", 0.726, 0.7578, 0.5291], ["Zn", 0.0367, 0.645, 0.4518], ["Zn", 0.2401, 0.7346, 0.2486], ["Zn", 0.0289, 0.4157, 0.5077], ["O", 0.902, 0.8346, 0.3278], ["Zn", 0.9441, 0.8714, 0.402], ["O", 0.0769, 0.4217, 0.369], ["Zn", 0.9141, 0.7883, 0.5196], ["O", 0.877, 0.5182, 0.7774], ["O", 0.5546, 0.8811, 0.8829], ["Zn", 0.1738, 0.4913, 0.8574], ["Zn", 0.5633, 0.2017, 0.3925], ["O", 0.0766, 0.8419, 0.8062], ["Zn", 0.6706, 0.8034, 0.4627], ["Ti", 0.8368, 0.9203, 0.701], ["Zn", 0.6938, 0.0841, 0.8631], ["Zn", 0.4999, 0.0368, 0.7723], ["O", 0.9479, 0.3997, 0.5769], ["Zn", 0.962, 0.5506, 0.7003], ["O", 0.0503, 0.0197, 0.2434], ["O", 0.6751, 0.1877, 0.8009], ["Zn", 0.0178, 0.3148, 0.3001], ["Ti", 0.2106, 0.468, 0.738], ["Zn", 0.3793, 0.3797, 0.6377], ["Zn", 0.132, 0.461, 0.6126], ["O", 0.3555, 0.6374, 0.4132], ["Zn", 0.5223, 0.7385, 0.7557], ["Zn", 0.3318, 0.078, 0.6791], ["O", 0.1644, 0.6172, 0.4949], ["Zn", 0.1784, 0.37, 0.4155], ["O", 0.5627, 0.8888, 0.6049], ["Zn", 0.2091, 0.626, 0.3637], ["O", 0.002, 0.7187, 0.5718], ["Ti", 0.8798, 0.5284, 0.2926], ["Zn", 0.4477, 0.3703, 0.4606], ["Zn", 0.7082, 0.3354, 0.4954], ["O", 0.6669, 0.8985, 0.7124], ["O", 0.3604, 0.6354, 0.704], ["O", 0.6635, 0.2142, 0.9052], ["O", 0.4556, 0.2471, 0.638], ["O", 0.7299, 0.5378, 0.2662], ["O", 0.8932, 0.4341, 0.4651], ["Zn", 0.7159, 0.1916, 0.3061], ["Zn", 0.9088, 0.2526, 0.6921], ["O", 0.1364, 0.1403, 0.8437], ["Zn", 0.7843, 0.2083, 0.5845], ["O", 0.0279, 0.2704, 0.754], ["O", 0.067, 0.448, 0.6839], ["O", 0.3153, 0.4342, 0.7907], ["Zn", 0.0299, 0.8772, 0.6139], ["O", 0.2403, 0.0031, 0.3281], ["O", 0.27, 0.9214, 0.2341], ["Zn", 0.64, 0.3292, 0.6742], ["Zn", 0.3417, 0.5416, 0.2684], ["O", 0.5016, 0.5506, 0.3101], ["O", 0.4335, 0.9864, 0.7002], ["O", 0.1428, 0.9901, 0.4366], ["Zn", 0.5907, 0.5661, 0.5502], ["O", 0.183, 0.3593, 0.2637], ["Zn", 0.369, 0.8437, 0.8546], ["Zn", 0.2232, 0.0253, 0.8191], ["Zn", 0.8673, 0.9702, 0.2807], ["O", 0.6837, 0.6722, 0.8945], ["Ti", 0.9901, 0.1518, 0.8142], ["O", 0.8514, 0.9665, 0.4365], ["O", 0.357, 0.227, 0.516], ["O", 0.6733, 0.4443, 0.5513], ["O", 0.8286, 0.7459, 0.7214], ["Zn", 0.4678, 0.8621, 0.4192], ["O", 0.618, 0.669, 0.7987], ["O", 0.8545, 0.0902, 0.5558], ["O", 0.1305, 0.995, 0.6718], ["Zn", 0.5024, 0.553, 0.8584], ["O", 0.1917, 0.3156, 0.6006], ["Zn", 0.5387, 0.386, 0.2833], ["Zn", 0.0242, 0.1282, 0.5958], ["O", 0.9872, 0.3091, 0.8491], ["O", 0.8217, 0.0202, 0.8436], ["Zn", 0.5442, 0.8444, 0.3001], ["Zn", 0.2242, 0.0248, 0.5095], ["Zn", 0.3542, 0.6423, 0.5013], ["O", 0.2824, 0.6342, 0.5862], ["Zn", 0.8604, 0.5194, 0.584], ["Zn", 0.8882, 0.3713, 0.3945], ["O", 0.832, 0.8404, 0.6318], ["Zn", 0.0755, 0.8685, 0.2883], ["H", 0.2696, 0.9466, 0.1983], ["H", 0.4362, 0.7309, 0.2043], ["H", 0.0357, 0.9925, 0.2072], ["H", 0.5865, 0.0185, 0.2335], ["H", 0.6878, 0.6872, 0.9314], ["H", 0.7494, 0.297, 0.9153], ["H", 0.1506, 0.6949, 0.9073], ["H", 0.5537, 0.8693, 0.9201]]}, "definitions": "The barrier for holes is the channel's valence edge less the insulator's, and that for electrons is the insulator's conduction edge less the channel's. By our own rule, the glass's valence edge passes over one filled level for every 20 anions, which in oxides usually puts it 0.2 to 0.7 eV under the highest, and with nitrogen can put it further. Its conduction edge passes over up to as many empty levels that are spread over fewer than ten atoms.", "run_times": ["r²SCAN and HSE06 on the channel in our DFT code, 2 runs (3 to 12 atoms): 8 to 30 s each on 16 vCPUs (AMD EPYC, Intel Xeon).", "melt, quench and vibrations of the glass with PET-MAD, 6 runs (134 atoms): 3,195 to 3,720 s each on 4 vCPUs (AMD EPYC).", "r²SCAN relaxation of the glass in our DFT code, 6 runs (134 atoms): 201 to 1,244 s each on 16 vCPUs (AMD EPYC).", "levels of the glass in our DFT code, once with HSE06 and twice with dielectric-dependent PBE0, 6 runs (134 atoms): 561 to 861 s each on 16 vCPUs (AMD EPYC).", "melt and quench of the film with PET-MAD, 16 runs (159 atoms): 2,853 to 3,255 s each on 4 vCPUs (AMD EPYC).", "relaxation of the sheet on the film with PET-MAD and D3, 16 runs (195 atoms): 641 to 997 s each on 4 vCPUs (AMD EPYC).", "r²SCAN+rVV10 relaxation of the stack in our DFT code, 16 runs (195 atoms): 71 to 270 s each on 16 vCPUs (AMD EPYC, Intel Xeon)."]}